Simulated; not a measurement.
{"formula": "Ca2Ag5Zn4", "space_group": "Immm", "property": "optical response and colour of a metal", "method": {"name": "r²SCAN", "program": "dft", "known_error": "In our tests on 21 metals, its reflectance near 633 nm missed the measured one by 4 percentage points in the median, but by 19 to 28 in copper, TiN and AuAl₂, and in an earlier test by 38 in VN."}, "notes": ["The spectrum is that of independent particles, without local fields or spin–orbit coupling. The free electrons' damping isn't calculated, but taken as 0.1 eV. The transitions between bands are smeared by 0.1 eV, and their lifetimes, which would smooth peaks and dips, are left out.", "A reflectance is a flat surface's at normal incidence, and the colour is that of its mirror reflection in daylight. They and ε are means over polarisations. The film is free-standing and has that mean ε, and the sunlight is AM1.5G. The sphere is far smaller than the wavelength, and a value for a range is a mean over photon energy.", "r²SCAN puts the filled d bands of Ag too high, so any transitions from them begin too low, in a true metal by some tenths of an eV.", "The lowest plasmon is taken as the first energy at which ε₁ rises through zero with an ε₂ under 2, or under 5 if that zero is sharp. The strongest peak of energy loss can lie far higher. Over 8 eV ε₁ often grazes zero, so the plasmon can be many eV wide, and another zero could have counted. Its energy hasn't been tested against measurement."], "values": {"unscreened_plasma_energy_of_free_electrons_eV": 5.37, "least_unscreened_plasma_energy_over_polarisations_eV": 4.22, "polarisation_of_plasmon_and_onset": "along c", "lowest_plasmon_eV": 9.2, "interband_onset_eV": null, "reflectance_percent": {"450 nm": 69, "550 nm": 76, "633 nm": 76, "650 nm": 76}, "permittivity_at_633_nm": {"ε1": -16, "ε2": 12}, "interband_ε2": {"0.5 eV": 80, "0.75 eV": 50, "1 eV": 36, "1.25 eV": 28, "1.5 eV": 18, "2 eV": 11, "3 eV": 4.8, "5 eV": 3.9}, "plasmonic_quality_−ε1/ε2_at_633_nm": 1.3, "colour_CIELAB": {"L*": 90, "a*": -2, "b*": 6, "C*": 6}, "sunlight_absorbed_by_an_opaque_piece_percent": 24, "daylight_through_a_10_nm_film_percent": 35, "width_of_hyperbolic_range_eV": 0.0, "absorption_of_a_small_sphere_in_water_um2_per_um3": {"400 to 700 nm": 23, "700 to 1350 nm": 3.4}, "mean_interband_ε2_from_800_to_2500_nm": 39}, "structure": {"cell": {"a": 5.603, "b": 8.981, "c": 8.675}, "sites": [["Ca", "4i", 0, 0, 0.234], ["Ag", "2b", 0, 0.5, 0.5], ["Ag", "8n", 0.2486, 0.2793, 0], ["Zn", "8l", 0, 0.3411, 0.2516]], "relaxed_in": "r²SCAN", "starting_structure": "a calculated one from the Alexandria database"}, "ground_state": {"method": "r²SCAN", "program": "dft", "energy_above_hull_meV_per_atom": 76, "magnetic_order": "none"}, "notes_on_the_results": {"notes": ["The free electrons' plasma energy is 5.37 eV (5.1 along a, 4.2 along b and 6.5 along c). The plasmon is given for light polarised along c, where the crystal conducts best. That polarisation's ε₁ first rises through zero at 4.62 eV, but with an ε₂ of 2.2 that is too damped to count as a plasmon. With such a loss a zero counts only if its width is under a fifth of its energy, and this one's width is 1.57 eV. The lowest zero that is sharp, or has little loss, is the plasmon at 9.20 eV.", "Up to 8 eV, the mean ε₂ of the transitions between bands has a local peak of 3.9 at 5.0 eV. For light polarised along c, the ε₂ of the transitions between bands is already over 1 at 0.3 eV, the lowest energy that is looked at, so no onset is given. A clear window, in which it stays under 1 just above the plasmon, is looked for only where the plasmon lies under 5 eV.", "At 633 nm, by axis, ε is −15 + 12i along a, −9.6 + 18i along b and −22 + 6.8i along c. Depending on the polarisation, it reflects 76% along a, 64% along b and 89% along c, a contrast of 25 points.", "Between 0.5 and 5 eV, a small sphere of it in water absorbs with its most prominent peak at 3.73 eV, where its cross-section for each volume is 146 μm² per μm³ and ε is −3.3 + 1.4i for the polarisation that absorbs most. The sphere's plasmon needs ε₁ near −3.5 and a small ε₂.", "From 4.62 eV to 5.54 eV, ε₁ is negative for one polarisation and positive for another. But to count as hyperbolic it has to be larger in size than ε₂ in both, and no such range is 0.05 eV wide. Within that stretch it comes nearest at 5.32 eV, where ε is −0.91 + 3.5i along a, −1.6 + 3.8i along b and 0.35 + 3.3i along c."]}, "run_times": {"this_property": ["r²SCAN single point with independent-particle optics (11 atoms, 288 k-points, 144-point k-mesh for the optics, 156 bands, k·p interpolation between the k-points): 2.6 min on 4 vCPUs (Intel Xeon)."]}}